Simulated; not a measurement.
{"formula": "VCo2Pt", "space_group": "P4/mmm", "property": "magnetic moments under pressure", "method": {"name": "r²SCAN, from cells of slightly less and more volume with the shape and atoms relaxed, at 0 K", "program": "dft", "known_error": "In our tests of r²SCAN on three strongly magnetic metals, the net moment's fall with pressure was within 12% of the measured one in two of them, but three times too small in YFe₂, and in 29 crystals whose d ln m/d ln V was 1 or more, another meta-GGA found no magnetic order in half, and typically differed by a factor of two in the rest."}, "notes": ["The values leave out spin–orbit coupling.", "The remaining notes are on the crystal's structure and ground state.", "r²SCAN puts the magnetic metals Cr, Fe and Co too low in energy beside many of their compounds, so one that has been made can seem unstable, most of all where that element is among its competing phases.", "r²SCAN can give a metal moments that are too large, or that the real one lacks, and can choose the wrong order."], "caution": "The crystal's structure or ground state is in some doubt; see the notes after the results.", "values": {"log_moment_slope_with_log_volume": 2.41, "hydrostatic_bulk_modulus_GPa": 193}, "structure": {"cell": {"a": 3.682, "c": 3.663}, "sites": [["V", "1a", 0, 0, 0], ["Co", "2e", 0, 0.5, 0.5], ["Pt", "1c", 0.5, 0.5, 0]], "relaxed_in": "r²SCAN", "starting_structure": "a calculated one from the Alexandria database"}, "ground_state": {"method": "r²SCAN", "program": "dft", "energy_above_hull_meV_per_atom": 79, "magnetic_order": "ferrimagnetic"}, "notes_on_the_results": {"notes": ["With 2% less and more volume (steps of 0.02 in ln V), and the shape and atoms relaxed, in the same magnetic order, the pressure changes by +4.07 and −3.64 GPa, which is a bulk modulus of 193 GPa. Each 1% of volume changes a by 0.27% and c by 0.46%.", "The integral of the spin density's size, which is 1.27 μB per atom, changes by −4.93% when squeezed and by +4.71% when stretched, so d ln m/d ln V is 2.41. The net moment changes by −0.001 and +0.003 μB per formula unit.", "The remaining notes are on the crystal's structure and ground state.", "Learned potentials relaxed some other structures of this formula and put them higher, and DFT didn't calculate them, so one may still be lower."]}, "run_times": {"this_property": ["r²SCAN relaxation in a fixed cell, 7 runs (4 atoms, 4,056 k-points, spin-polarised, 1 step): 11 to 15 s each on 16 vCPUs (AMD EPYC), summing to 87 s."]}}